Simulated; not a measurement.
{"fragment": "Si2H6", "formula": "Si2H6", "covered_by": "F*, 12 in the cell, or 10.7 a nm²", "face": "Mo(110)", "about": "Part of a network of reactions for the thermal atomic layer deposition of Mo on itself. The slab was cut from the crystal at rev-vdW-DF2's lattice (a = 3.149 Å), and is 6.7 Å thick, with its lowest 50% of atoms held. In rev-vdW-DF2's tests of this slab with Cl, CO and an adatom, a finer k-mesh than the energies' moved an energy of adsorption by up to 0.03 eV (1.5%), a wider cell (where the site was the same) by 0.02 eV (0.8%), and more held layers by 0.02 eV (0.9%), where the percentages are of those energies' mean size. ", "method": "Plane-wave PAW DFT in our DFT code. rev-vdW-DF2 made the structures and vibrations, from starts that learned potentials proposed, and r²SCAN+rVV10, optB88-vdW and RPBE are single points on those structures. optB88-vdW is close kin to rev-vdW-DF2, so their agreement shows little. RPBE has no dispersion, so it binds large fragments too weakly, to the slab and to each other. A star marks what is adsorbed. Energies are electronic, with no zero-point energy unless they say so. PET-MAD ran with D3 dispersion. The slab is Mo64, with its lowest 32 atoms held, in a cell of 1.12 nm² by 25 Å, with a dipole correction. Its k-mesh is 2×2 shifted for structures and 3×3 for energies, which are extrapolated from a Gaussian smearing of 0.2 eV. Each energy had a search for lower electronic states. rev-vdW-DF2's also tested for a magnet, and the other methods have spin only where it found one. In a bond or a structure the slab's atoms are marked (s) and the layer's (l), and z is from the slab's highest atom under the layer alone. Atoms count as bonded within 1.22 times the sum of their covalent radii plus 0.1 Å, and hollows of different stacking aren't told apart. Wavenumbers are with the slab held still, so by the reduced mass the stretch of a bond to one of its atoms is too low, by up to about half where that atom is much the lighter. The layer is held still too, so the stretch of a heavy atom's bond to one of its light atoms can be several times too low. The layer's copies are spectators, and whatever the equation names is added to them. Every structure has that same count, which stay whole on the slab but are arranged anew, and its energy is taken against the layer alone, as its own search arranged it, which needn't be the lowest way. What is added can squeeze the spectators into the rest of a small cell, which can cost more than on a wide face at this coverage. Only a metal atom that is added, bare or in a complex, may bond to spectators, and not if one of its ligands is their like. Any other bond to one counts as another species, and so as another step. Whether such a layer would form, or last at a process's temperature, isn't tested here.", "the_layer_alone_in_rev-vdW-DF2": {"copies_by_their_bonds": {"F to 3 Mo": 8, "F to 2 Mo": 4}}, "known_errors": ["Against 9 binding energies of H, O and small molecules on Ru, Rh and Ir, derived from measurements, the mean absolute error was 0.33 eV (29% of the mean size) in rev-vdW-DF2, 0.49 (43%) in r²SCAN+rVV10, 0.33 (29%) in optB88-vdW and 0.29 (25%) in RPBE. In rev-vdW-DF2, all of them were too strong. RPBE's error is mostly that of NH₃ and two alkanes, which it binds too weakly or not at all. In rev-vdW-DF2, 7 differences between them of over 0.2 eV (0.61 on average) were 25% off, and 100% had the right sign. So rev-vdW-DF2 missed our pass mark (0.2 eV and 25%, with differences under 50% off and 85% right in sign). Trends between faces are barely tested. No measured case had a halogen, a precursor or a large ligand, or was on Mo or a compound.", "That check is of clean faces. Among spectators only two values were checked, water's binding among O on Ru and CO's barrier to burning among O on Rh (with 0.44 of a layer, against the measured 0.5), and the mean absolute error was 0.18 eV (20% of the mean size) in rev-vdW-DF2, 0.33 (37%) in r²SCAN+rVV10, 0.18 (21%) in optB88-vdW and 0.27 (30%) in RPBE. These are too few for a pass.", "A lower arrangement may exist. A fragment that is no step's reactant has seldom had such a start.", "Of 161 random states and tops on covered faces, a search twice as long from another seed found one lower by over 0.1 eV for 29 (18%), by 1.12 eV at most, and only a higher one for 25. It found one for 1 of the 2 that had none.", "In 14 random cases with no spin in the narrower cells, VASP's r²SCAN+rVV10 gave the saddles' heights over their two ends within 0.008 eV of this program's on average (1.0% of their mean size), and 0.04 eV at worst."], "search": "The learned potential PET-MAD relaxed 56 starts, and then 32 changes to the lowest. The starts brought the free molecule down onto the layer or into a hole in it, so a lower form may lie behind a barrier. Some were set aside, as it broke up (36 starts). Another learned potential relaxed the lowest again. DFT relaxed 6 of the proposed structures.", "reaction": "Si2H6(g) → Si2H6*", "its_energy_eV": {"covered": {"rev-vdW-DF2": -0.61, "r²SCAN+rVV10": -0.71, "optB88-vdW": -0.68, "RPBE": 0.24, "range": "0.95 eV, 170% of their mean size (0.10 eV without RPBE)", "signs": "differ, but only by RPBE's"}}, "in_rev-vdW-DF2": {"bonded": "Si to 1 Mo; H to 1 Mo", "bonds_to_the_slab_Å": {"Si5–Mo(s)": [3.08], "H6–Mo(s)": [1.91]}, "own_bonds_Å": {"Si1–H2": 1.49, "Si1–H3": 1.49, "Si1–H4": 1.49, "Si1–Si5": 2.35, "Si5–H6": 1.6, "Si5–H7": 1.49, "Si5–H8": 1.49}, "bader_charge_e": 0.07, "bader_charges_e": {"Si1": 2.11, "H2": -0.63, "H3": -0.64, "H4": -0.62, "Si5": 1.71, "H6": -0.63, "H7": -0.63, "H8": -0.6}, "work_function_eV": {"the_layer_alone": 5.59, "with_it": 5.14}, "wavenumbers_cm-1": "43 58 76 84 125 205 309 400 414 457 549 638 738 839 877 914 922 1027 1644 2148 2154 2167 2169 2199", "to_the_nearest_spectators_Å": ["H6–F(l) 2.62", "H7–F(l) 2.64", "H7–F(l) 2.67"], "structure_Å": "Si1 0.00 0.00 4.13; H2 -1.43 -0.38 3.93; H3 0.22 0.37 5.56; H4 0.91 -1.11 3.75; Si5 0.45 1.99 2.96; H6 -0.49 2.01 1.66; H7 1.90 2.26 2.78; H8 -0.19 3.14 3.67; Mo(s) 0.21 2.07 -0.11; F(l) -2.17 4.00 1.36; F(l) 3.27 4.04 1.39; F(l) 4.26 1.73 1.63"}, "notes": ["On the clean face it relaxed to SiH3SiH2* + H*."], "doubts": ["Some of these results are doubtful; see the notes after them."], "notes_on_the_results": {"doubts": ["In rev-vdW-DF2 2 of 6 starts of Si2H6* didn't stay as they were. The lowest of those became SiH3SiH2* + H*, 0.86 eV below the given state, which may be short-lived.", "On PET-MAD 36 of 56 starts of Si2H6* broke up, so it may split where it reaches the slab, as most of those starts put it in a ready hole in the layer. Its state is only the lowest that stayed whole."]}, "run_times": ["a search for a fragment's layers with the learned potential PET-MAD (90 atoms): 5,253 s on 16 vCPUs (AMD EPYC).", "anneals by molecular dynamics, and relaxations with a learned potential, and not DFT (76 atoms): 202 s on one shared H100.", "relaxations with a learned potential, and not DFT, 2 runs (76 to 84 atoms): 2 s each on one shared H100.", "rev-vdW-DF2 relaxation of a slab in our DFT code, 11 runs (76 to 84 atoms): 44 to 482 s each on 16 vCPUs (AMD EPYC, Intel Xeon).", "rev-vdW-DF2 single point on a slab in our DFT code, with a search for lower electronic states, 4 runs (76 to 84 atoms): 30 to 388 s each on 16 vCPUs (AMD EPYC).", "a search for a fragment's poses with the learned potential PET-MAD (72 atoms): 119 s on 16 vCPUs (AMD EPYC).", "a search for a fragment's poses among spectators with the learned potential PET-MAD (84 atoms): 367 s on 16 vCPUs (AMD EPYC).", "r²SCAN+rVV10 single point on a slab in our DFT code, with a search for lower electronic states, 2 runs (76 to 84 atoms): 131 to 141 s each on 16 vCPUs (AMD EPYC).", "optB88-vdW single point on a slab in our DFT code, with a search for lower electronic states, 2 runs (76 to 84 atoms): 52 to 64 s each on 16 vCPUs (AMD EPYC).", "RPBE single point on a slab in our DFT code, with a search for lower electronic states, 2 runs (76 to 84 atoms): 64 to 135 s each on 16 vCPUs (AMD EPYC, Intel Xeon).", "rev-vdW-DF2 force constants of an adsorbate by finite differences in our DFT code, 2 runs (84 atoms): 286 to 325 s each on 16 vCPUs (AMD EPYC)."]}